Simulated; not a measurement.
{"capacitor": "A film of polar (Pca2₁) Hf₀.₅Zr₀.₅O₂ (111), 6 cation planes thick, at the polar bulk's lattice, between Ru(0001) electrodes, with Hf in place of all the outermost cations at the top face", "model": "It's a periodic stack at 0 K, which starts as one domain with abrupt, coherent interfaces, though the search may move their outermost anions. One slab of the electrode joins the film's top to the next image's bottom, which shorts the capacitor. The cell's area is 45.3 Å², each plane has 4 of the film's cations, and the electrodes are strained onto it. The alloy is one ordered arrangement, with the same composition in every layer, so its gap can differ from a random alloy's. Unless a change is named, the film starts stoichiometric, with each face ending in a whole plane of O, one for each outermost cation. Its polar axis is at about 55° to its normal. Polarisation is counted from the cubic fluorite's, with every O kept between its two planes of cations.", "method": "Plane-wave PAW DFT in VASP 6.6.1 at 520 eV, with 4 irreducible k-points, Gaussian smearing of 0.15 eV and no spin. For each face the learned potential PET-MAD proposed structures, from a basin-hopping search of the registry and the outermost atoms' places, at one orientation of the electrode. Where it found several low ones, they were ranked by three DFT steps each, in a film of 4 cation planes whose middle was held as in the bulk. The whole stack's atoms and its third cell vector were then relaxed in r²SCAN+rVV10, with PET-MAD proposing the steps. Every other method is a single point on that structure. A barrier is the distance from the Fermi level to the film's band edge, extrapolated to its outermost cations along the straight line of the electrostatic potential at its middle's atoms, whose slope is the field. In a polar (001) fluorite that line is fitted with a tail from each face, which falls to 31% a plane, so its field is the one that the middle would have without the faces' distortions. r²SCAN+rVV10's edges are those of a crystal that repeats the film's middle, on a Γ-centred mesh and without spin–orbit coupling. Each other method's edges are those, moved by its difference from r²SCAN+rVV10 in the bulk. r²SCAN+rVV10, PBEsol, LDA and RPBE, whose gaps are too small, are each self-consistent in the whole stack, as is TASK, whose gap is wider. The values with HSE06's edges keep r²SCAN+rVV10's potential and Fermi level in the stack. The polarisation is the Berry phase of the crystal that repeats the middle, and the displacement field adds the electrons' response to the film's field, by PBEsol's optical permittivity. A layer's offset is null where it lacks a fifth or more of the bulk's anions. A contact is a pair within 1.2 times the sum of its covalent radii, and isn't a bond where anions lie between two metals.", "known_errors": "These ideal interfaces miss our marks against measured ones, which are rough, oxidised and full of defects. Our 52 barriers with HSE06's edges are a mean of 0.6 eV (28%) off, counting three that we couldn't calculate as wholly wrong, and their changes between electrodes 0.47 eV (94%), with 71% of signs right. In GaN the Fermi level always came out too near the valence band, by up to 1.2 eV. In our own tests, HSE06 in the whole stack differed from its edges alone by a mean of 0.15 eV, and by up to 0.7 (25%). An electrode twice as thick moved two stacks' barriers by up to 0.07 eV (3%), and Quantum ESPRESSO matched VASP's PBEsol barriers to a mean of 0.01 eV (under 1%). The barriers' changes on switching also miss our mark. Eight are a mean of 0.7 eV (130%) from measured ones, which is worse than guessing no change. SrRuO₃'s screening length on BaTiO₃ is 2.1 and 3.4 times two measured ones. An electrode twice as thick moved two stacks' changes by 0.05 eV (14 and 10%). The four built-in voltages that we checked against measurements were a mean of 1.3 V (about 190%) off, and two had the wrong sign. These energies have no measured values to be checked against. Faces of nearly the same energy can have very different barriers, and the search can miss a lower one. Between HfO₂, Hf₀.₅Zr₀.₅O₂ and ZrO₂ on one electrode, beyond the usual shift between those films, 30% of the barriers differed by over 0.25 eV (14% of their mean), and the worst by 2.5 eV, which can reverse the change on switching. So such a difference may come from the face that was found, and not from the film or electrode.", "numerical_checks": {"polarised_upwards": "The relaxation took 5 DFT points, and left a largest force of 0.013 eV/Å. A single point with spin ended with no moment over 0.05 µB. A finer k-mesh moves PBEsol's barriers by up to 0.006 eV (0.2% of its gap), and the voltage across the film from 0.089 to 0.085 V (by 5%).", "polarised_downwards": "The relaxation took 5 DFT points, and left a largest force of 0.015 eV/Å. A single point with spin ended with no moment over 0.05 µB. A finer k-mesh moves PBEsol's barriers by up to 0.003 eV (0.1% of its gap), and the voltage across the film from -0.264 to -0.257 V (by 3%)."}, "the_film's_bulk": {"lattice": "stress-free", "atoms_in_its_cell": 12, "that_cell's_r²SCAN+rVV10_edges_A": [5.245, 5.035, 5.057], "angles_deg": [90.0, 90.0, 90.0], "gaps_eV": {"r²SCAN+rVV10": 4.59, "PBEsol": 4.03, "LDA": 3.97, "RPBE": 4.14, "TASK": 5.33, "HSE06": 5.75}, "the_polar_phase's_r²SCAN+rVV10_polarisation_across_the_film_uC_per_cm2": 31.9, "its_PBEsol_optical_permittivity": 5.31}, "the_electrodes": {"crystal": "hcp Ru", "face": "Ru(0001)", "r²SCAN+rVV10_bulk_a_b_c_A": [2.699, 2.699, 4.255], "principal_strains_to_fit_the_film_percent": [2.6, -0.1], "atomic_planes": 6, "atoms_in_its_first_plane": {"Ru": 7}}, "on_switching": {"about": "Each polarity has its own lowest interfaces, so these include any change in their bonding or registry, which a real electrode may not follow. The effective screening length is ε₀ times the barrier's change over the displacement field's, and is negative where that bonding outweighs the imperfect screening.", "the_bottom_electrode": {"electron_barrier_with_the_polarisation_pointing_away_less_towards_it_eV": {"r²SCAN+rVV10": -0.23, "PBEsol": -0.2, "LDA": -0.2, "RPBE": -0.21, "TASK": -0.24, "the_methods_agree_in_sign": "yes", "PBEsol_on_a_finer_k-mesh": -0.19}, "r²SCAN+rVV10_effective_screening_length_A": -0.029}, "the_top_electrode": {"electron_barrier_with_the_polarisation_pointing_away_less_towards_it_eV": {"r²SCAN+rVV10": -0.17, "PBEsol": -0.15, "LDA": -0.15, "RPBE": -0.15, "TASK": -0.19, "the_methods_agree_in_sign": "yes", "PBEsol_on_a_finer_k-mesh": -0.15}, "r²SCAN+rVV10_effective_screening_length_A": -0.021}, "built-in_voltage_as_the_top's_electron_barrier_less_the_bottom's_interpolated_to_no_displacement_field_V": {"r²SCAN+rVV10": -0.08, "PBEsol": -0.08, "LDA": -0.08, "RPBE": -0.09, "TASK": -0.08, "the_methods_agree_in_sign": "yes"}, "mean_of_the_two_electron_barriers_upwards_less_downwards_eV": {"r²SCAN+rVV10": -0.03, "PBEsol": -0.02, "LDA": -0.02, "RPBE": -0.03, "TASK": -0.02, "the_methods_agree_in_sign": "too close to tell"}, "energy_polarised_upwards_less_downwards_J_per_m2": {"r²SCAN+rVV10": -0.01, "PBEsol": -0.01, "LDA": -0.01, "RPBE": -0.01, "the_methods_agree_in_sign": "too close to tell", "PBEsol_on_a_finer_k-mesh": -0.01}, "r²SCAN+rVV10_voltage_on_the_top_electrode_that_would_make_both_equally_stable_to_first_order_V": 0.02}, "what_the_change_does": {"about": "These are against the same capacitor with no change. The changed face was searched afresh, so they include any change in its reconstruction or registry, which can outweigh a small change's own effect.", "without_the_change": "It stays polar, with 109% of the bulk's polarisation across its middle.", "polarised_upwards": {"outcome": "It stays polar, with 105% of the bulk's polarisation across its middle.", "shift_of_the_top's_electron_barrier_eV": {"r²SCAN+rVV10": -0.1, "PBEsol": -0.1, "LDA": -0.1, "RPBE": -0.11, "TASK": -0.1, "the_methods_agree_in_sign": "yes"}}, "polarised_downwards": {"outcome": "It stays polar, with 111% of the bulk's polarisation across its middle.", "shift_of_the_top's_electron_barrier_eV": {"r²SCAN+rVV10": -0.06, "PBEsol": -0.07, "LDA": -0.07, "RPBE": -0.07, "TASK": -0.07, "the_methods_agree_in_sign": "yes"}}}, "polarised_upwards": {"outcome": "It stays polar, with 105% of the bulk's polarisation across its middle.", "between_the_outermost_cation_planes_A": 14.74, "barriers_at_the_bottom_and_top_eV": {"HSE06's edges on r²SCAN+rVV10's line-up": {"for_electrons": [2.23, 2.35], "for_holes": [3.5, 3.39]}, "r²SCAN+rVV10": {"for_electrons": [1.81, 1.92], "for_holes": [2.77, 2.65]}, "PBEsol": {"for_electrons": [1.55, 1.64], "for_holes": [2.46, 2.37]}, "LDA": {"for_electrons": [1.5, 1.59], "for_holes": [2.46, 2.37]}, "RPBE": {"for_electrons": [1.62, 1.7], "for_holes": [2.5, 2.42]}, "TASK": {"for_electrons": [2.18, 2.3], "for_holes": [3.13, 3.01]}, "PBEsol_on_a_finer_k-mesh": {"for_electrons": [1.56, 1.64], "for_holes": [2.45, 2.37]}}, "upward_field_in_the_film_MV_per_cm": {"r²SCAN+rVV10": 0.8, "PBEsol": 0.6, "LDA": 0.6, "RPBE": 0.6, "TASK": 0.8}, "r²SCAN+rVV10_in_the_middle": {"upward_polarisation_of_its_structure_at_no_field_uC_per_cm2": 33.7, "upward_displacement_field_uC_per_cm2": 34.0, "strain_across_the_film_percent": 0.1}, "r²SCAN+rVV10_cation_planes_from_the_bottom": {"height_A": [0.0, 2.96, 5.92, 8.87, 11.82, 14.74], "cations'_offset_above_their_layer's_anions_A": [0.16, 0.18, 0.18, 0.18, 0.17, 0.22], "that_offset_in_the_bulk_A": [0.17, 0.17, 0.17, 0.17, 0.17, 0.17], "states_at_the_Fermi_level_per_eV_and_cation": [0.093, 0.0054, 0.00026, 0.00031, 0.0057, 0.13], "nearest_phase_of_each_layer": ["polar upwards", "polar upwards", "polar upwards", "polar upwards", "polar upwards", "polar upwards, but distorted"], "cations'_mean_Bader_charge_e": [2.57, 2.67, 2.67, 2.67, 2.67, 2.52]}, "r²SCAN+rVV10_interfaces": {"bottom": {"outermost_cations_to_the_electrode's_first_plane_A": 2.89, "that_plane's_buckling_A": 0.15, "outermost_non-metals'_heights_beyond_those_cations_A": {"O": [0.72, 0.79, 0.83, 0.97]}, "contacts_from_the_film_to_the_electrode": [{"pair": "O–Ru", "per_nm2": 11.0, "shortest_and_mean_A": [1.98, 2.18]}, {"pair": "Zr–Ru", "per_nm2": 17.7, "shortest_and_mean_A": [2.95, 3.44]}, {"pair": "Hf–Ru", "per_nm2": 15.5, "shortest_and_mean_A": [3.0, 3.43]}], "Bader_charge_of_the_electrode's_nearer_half_e_per_nm2": 1.33, "outermost_non-metals'_mean_Bader_charges_e": {"O": -1.24}, "search": "Of 192 structures relaxed on PET-MAD, no other was distinct and low enough to try in DFT."}, "top": {"outermost_cations_to_the_electrode's_first_plane_A": 2.79, "that_plane's_buckling_A": 0.15, "outermost_non-metals'_heights_beyond_those_cations_A": {"O": [-0.26, 0.62, 0.73, 0.78]}, "contacts_from_the_film_to_the_electrode": [{"pair": "O–Ru", "per_nm2": 6.6, "shortest_and_mean_A": [2.05, 2.1]}, {"pair": "Hf–Ru", "per_nm2": 30.9, "shortest_and_mean_A": [2.96, 3.35]}], "Bader_charge_of_the_electrode's_nearer_half_e_per_nm2": -0.77, "outermost_non-metals'_mean_Bader_charges_e": {"O": -1.27}, "search": "PET-MAD relaxed 192 structures, and DFT tried 4. In J/m² over the chosen one they had 0.00, 0.02, 0.12, 0.30 in r²SCAN+rVV10, roughly, and 0.00, 0.00, 0.09, 0.31 on PET-MAD."}}, "r²SCAN+rVV10_structure": {"formula": "O48Hf14Zr10Ru42", "cell_A": [[-3.486, 6.227, 0.0], [-7.27, 0.0, 0.0], [0.508, -3.982, 30.837]], "only_these_atoms_are_printed": "those from 0.7 Å inside the outermost cations' planes to 3.7 Å outside", "atoms_x_y_z_A": "Ru -5.79 2.94 -2.95; Ru -7.83 4.69 -2.94; Ru -3.77 1.14 -2.92; Ru -6.30 0.37 -2.90; Ru -1.16 1.99 -2.88; Ru -3.25 3.82 -2.83; Ru -5.31 5.58 -2.80; O -7.80 4.44 -0.97; O -1.07 1.62 -0.83; O -5.64 1.06 -0.79; O -3.28 4.18 -0.72; O -5.45 5.34 -0.43; Hf -3.52 6.18 -0.10; Zr -5.19 3.18 -0.07; Zr -7.33 6.20 -0.03; Hf -8.94 3.22 0.20; O -3.51 2.00 0.53; O -5.01 5.52 14.19; O -8.62 3.52 14.48; Hf -6.72 4.27 14.63; Hf -3.22 4.30 14.71; Hf -1.04 1.31 14.79; Hf -4.87 1.38 14.83; O -6.53 0.12 15.36; O -2.93 1.61 15.47; O -4.99 3.40 15.52; Ru -5.89 0.38 17.44; Ru -3.09 1.35 17.50; Ru -7.27 4.89 17.52; Ru -5.21 3.19 17.54; Ru -7.83 2.28 17.55; Ru -4.62 5.79 17.57; Ru -2.54 4.03 17.59"}}, "polarised_downwards": {"outcome": "It stays polar, with 111% of the bulk's polarisation across its middle.", "between_the_outermost_cation_planes_A": 14.73, "barriers_at_the_bottom_and_top_eV": {"HSE06's edges on r²SCAN+rVV10's line-up": {"for_electrons": [2.46, 2.18], "for_holes": [3.28, 3.57]}, "r²SCAN+rVV10": {"for_electrons": [2.04, 1.76], "for_holes": [2.55, 2.83]}, "PBEsol": {"for_electrons": [1.75, 1.49], "for_holes": [2.27, 2.53]}, "LDA": {"for_electrons": [1.7, 1.44], "for_holes": [2.27, 2.53]}, "RPBE": {"for_electrons": [1.83, 1.56], "for_holes": [2.31, 2.58]}, "TASK": {"for_electrons": [2.41, 2.11], "for_holes": [2.91, 3.21]}, "PBEsol_on_a_finer_k-mesh": {"for_electrons": [1.75, 1.49], "for_holes": [2.27, 2.53]}}, "upward_field_in_the_film_MV_per_cm": {"r²SCAN+rVV10": -1.9, "PBEsol": -1.8, "LDA": -1.8, "RPBE": -1.8, "TASK": -2.0}, "r²SCAN+rVV10_in_the_middle": {"upward_polarisation_of_its_structure_at_no_field_uC_per_cm2": -35.4, "upward_displacement_field_uC_per_cm2": -36.3, "strain_across_the_film_percent": 0.0}, "r²SCAN+rVV10_cation_planes_from_the_bottom": {"height_A": [0.0, 2.93, 5.88, 8.83, 11.78, 14.73], "cations'_offset_above_their_layer's_anions_A": [-0.23, -0.18, -0.18, -0.18, -0.19, -0.16], "that_offset_in_the_bulk_A": [-0.17, -0.17, -0.17, -0.17, -0.17, -0.17], "states_at_the_Fermi_level_per_eV_and_cation": [0.13, 0.0065, 0.00036, 0.00028, 0.0055, 0.12], "nearest_phase_of_each_layer": ["polar downwards, but distorted", "polar downwards", "polar downwards", "polar downwards", "polar downwards", "polar downwards"], "cations'_mean_Bader_charge_e": [2.52, 2.67, 2.67, 2.67, 2.67, 2.57]}, "r²SCAN+rVV10_interfaces": {"bottom": {"outermost_cations_to_the_electrode's_first_plane_A": 2.8, "that_plane's_buckling_A": 0.16, "outermost_non-metals'_heights_beyond_those_cations_A": {"O": [-0.32, 0.65, 0.74, 0.79]}, "contacts_from_the_film_to_the_electrode": [{"pair": "O–Ru", "per_nm2": 6.6, "shortest_and_mean_A": [2.04, 2.09]}, {"pair": "Zr–Ru", "per_nm2": 17.7, "shortest_and_mean_A": [2.95, 3.4]}, {"pair": "Hf–Ru", "per_nm2": 13.3, "shortest_and_mean_A": [2.99, 3.29]}], "Bader_charge_of_the_electrode's_nearer_half_e_per_nm2": -0.77, "outermost_non-metals'_mean_Bader_charges_e": {"O": -1.27}, "search": "PET-MAD relaxed 192 structures, and DFT tried 4. In J/m² over the chosen one they had 0.00, 0.05, 0.06, 0.30 in r²SCAN+rVV10, roughly, and 0.00, 0.02, 0.09, 0.31 on PET-MAD."}, "top": {"outermost_cations_to_the_electrode's_first_plane_A": 2.89, "that_plane's_buckling_A": 0.15, "outermost_non-metals'_heights_beyond_those_cations_A": {"O": [0.71, 0.78, 0.84, 0.98]}, "contacts_from_the_film_to_the_electrode": [{"pair": "O–Ru", "per_nm2": 11.0, "shortest_and_mean_A": [1.98, 2.2]}, {"pair": "Hf–Ru", "per_nm2": 33.1, "shortest_and_mean_A": [2.98, 3.43]}], "Bader_charge_of_the_electrode's_nearer_half_e_per_nm2": 1.3, "outermost_non-metals'_mean_Bader_charges_e": {"O": -1.24}, "search": "Of 192 structures relaxed on PET-MAD, no other was distinct and low enough to try in DFT."}}, "r²SCAN+rVV10_structure": {"formula": "O48Hf14Zr10Ru42", "cell_A": [[-3.486, 6.227, 0.0], [-7.27, 0.0, 0.0], [-0.359, 3.166, 30.838]], "only_these_atoms_are_printed": "those from 0.7 Å inside the outermost cations' planes to 3.7 Å outside", "atoms_x_y_z_A": "Ru -8.19 2.17 -2.87; Ru -6.10 0.40 -2.84; Ru -5.52 3.01 -2.81; Ru -2.90 3.91 -2.81; Ru -3.45 1.31 -2.79; Ru -7.63 4.84 -2.77; Ru -4.84 5.82 -2.71; O -5.73 2.83 -0.79; O -7.81 4.53 -0.74; O -4.25 6.09 -0.65; Hf -5.89 4.85 -0.08; Zr -9.71 4.92 -0.06; Zr -7.54 1.95 0.00; Hf -4.04 1.95 0.14; O -2.15 2.69 0.32; O -5.75 0.72 0.56; O -7.26 4.24 14.21; Hf -1.83 3.00 14.55; Hf -3.42 0.02 14.74; Hf -5.60 3.04 14.78; Hf -7.24 0.04 14.84; O -5.29 0.90 15.12; O -7.46 2.05 15.44; O -5.15 5.14 15.50; O -9.69 4.61 15.57; O -2.93 1.75 15.71; Ru -5.43 0.65 17.53; Ru -7.48 2.40 17.56; Ru -9.57 4.24 17.61; Ru -4.43 5.86 17.63; Ru -6.95 5.09 17.64; Ru -2.90 1.53 17.67; Ru -4.94 3.28 17.67"}}, "run_times": ["r²SCAN+rVV10 relaxation of the film's bulk crystal in VASP (12 atoms): 830 s on 32 vCPUs (AMD EPYC).", "r²SCAN+rVV10, PBEsol, LDA, RPBE, TASK band edges of the film's bulk crystal in VASP (12 atoms): 117 s on 32 vCPUs (AMD EPYC).", "HSE06 band edges of the film's bulk crystal in VASP (12 atoms): 3,415 s on 32 vCPUs (AMD EPYC).", "r²SCAN+rVV10 Berry phases and PBEsol optical permittivity of the film's bulk crystal in VASP (12 atoms): 938 s on 32 vCPUs (AMD EPYC).", "r²SCAN+rVV10 relaxation of an electrode's bulk crystal in VASP (2 atoms): 217 s on 16 vCPUs (AMD EPYC).", "search for an interface's structure with the learned potential PET-MAD, 4 runs (78 atoms): 348 to 436 s each on 32 vCPUs (AMD EPYC).", "first relaxation of a capacitor with the learned potential PET-MAD, 11 runs (90 to 114 atoms): 12 to 27 s each on 8 vCPUs (AMD EPYC, Intel Xeon).", "r²SCAN+rVV10 relaxation of a capacitor in VASP, with steps from PET-MAD, 11 runs (90 to 114 atoms): 1,007 to 2,775 s each on 32 vCPUs (AMD EPYC, Intel Xeon).", "r²SCAN+rVV10 single point of a capacitor in VASP, with Bader charges by critic2, 3 runs (114 atoms): 701 to 2,276 s each on 32 vCPUs (AMD EPYC, Intel Xeon).", "PBEsol, LDA, RPBE single points of a capacitor in VASP, 3 runs (114 atoms): 815 to 1,352 s each on 32 vCPUs (AMD EPYC).", "PBEsol single point of a capacitor in VASP, 3 runs (114 atoms): 740 to 1,480 s each on 32 vCPUs (AMD EPYC).", "r²SCAN+rVV10 single point of a capacitor with spin in VASP, 3 runs (114 atoms): 1,820 to 3,025 s each on 32 vCPUs (AMD EPYC, Intel Xeon).", "TASK single point of a capacitor in VASP, 3 runs (114 atoms): 727 to 1,141 s each on 32 vCPUs (Intel Xeon).", "r²SCAN+rVV10 band edges and Berry phase of a crystal that repeats the film's middle in VASP, 3 runs (12 atoms): 73 to 99 s each on 32 vCPUs (AMD EPYC, Intel Xeon)."]}